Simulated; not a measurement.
{"film": "amorphous In–Ga–Zn oxide (In:Ga:Zn = 2:1:1)", "defect": "one added H", "method": "Plane-wave PAW DFT in VASP 6.6.1, with the potentials In_d, Ga_d_GW, Zn, O and H, at 450 eV, in a periodic amorphous cell of about 72 metal atoms, made self-consistent at the one k-point (¼, ¼, ¼). Each run begins with a rough one in PBEsol, which in a charged cell gives a BRMIX warning, as it starts from neutral atoms. Every run is a single point at a structure that r²SCAN relaxed in our DFT code, in a cell that a learned potential had quenched. A defect's structure is a minimum from a search about one site. It needn't be the lowest there, nor its charge the stable one. The cell has one defect for about 100 O, and a uniform background cancels any charge. Its O are matched to the perfect film's by the least movement, which also names any vacant site, and a distance from the defect is from the nearest of that site and its H. r²SCAN and LAK are meta-GGAs, and HSE06 is a screened hybrid. A quadrupole coupling, as NMR sees it, is C_Q = eQV_zz/h, where V_zz is the largest principal value in size of the electric field gradient at the nucleus, with the atoms at rest and no spin. η is that tensor's asymmetry, from 0 to 1, and near 1 the sign of C_Q means little. Q is 2.85783 for ²H, −25.58 for ¹⁷O, 772 for ¹¹⁵In, 107 for ⁷¹Ga and 122 for ⁶⁷Zn, in mb (Pyykkö, Mol. Phys. 116, 1328, 2018), the last good to 8%. The cores are frozen, so their polarisation is left out. The atoms described are any H, any hydroxyl's O, the nearest metal to any H on metal and, where electrons are trapped, the nearby metal or pair of metals whose spheres gain most s electrons in r²SCAN. Beside an H, those must also match the metals that hold the electrons in our DFT code. If that leaves no O or no metal, the most changed one is added, which is that within 4 Å whose 1s level the defect moves most, up or down. In, Ga and Zn count as bonded to O within 2.65, 2.35 and 2.5 Å, and to H within 2.45, 2.2 and 2.25, and H to O within 1.3.", "film's_making": "The film is modelled by 8 cubic, periodic and stoichiometric cells of 171 atoms, with no surface and no hydrogen of their own. A learned potential cooled each from a melt, at 10 K/ps from 1,900 to 700 K, at no pressure. r²SCAN relaxed the cells to zero pressure, though a cube keeps a shear stress of about 1 GPa, and aged them: it put a vacancy (neutral, and +2) or a proton at each O, or a hydride beside each metal atom, relaxed, undid that and relaxed again, and kept any form that was over 0.04 eV lower with no O–O or metal–metal bond. A wider search can still find lower ones. A sputtered or ALD film isn't made so, and its structure may differ.", "known_errors": "Against PySCF's r²SCAN with all electrons in 11 small molecules, the gradients at In, Ga and Zn were on average 10 to 12% too small with the usual potentials, and 2 to 4% with semicore ones, which free the next s and p shells. With either they were about 4% too small at O, and 3% too large at H. In four cells of amorphous InGaZnO₄, semicore potentials raised In's by 10%, Ga's by 9% and Zn's by 4%. No value here is corrected for that. In five defects' cells with the usual potentials, a cutoff of 600 eV or four k-points moved an element's in r²SCAN by under 1% on average. No larger cell was tried, and no second code has repeated a film.", "lab_check": "Against seven measured couplings of Zn, Ga and O in crystalline oxides and hydroxides, r²SCAN's median miss was 20%, which misses our bar of 15%, LAK's 20% and HSE06's 18%. r²SCAN's were 20 to 26% too small at three Ga, 43% at the one Zn, and up to 17% too large at three O. With semicore potentials, which we tried afterwards, its median miss was 18%. We found none at In or H, or in a film.", "series": "Quadrupole couplings: added H atoms in amorphous In–Ga–Zn oxide (In:Ga:Zn = 2:1:1)", "cell": {"name": "cell 7, site 160", "atoms_with_no_defect": "In36 Ga18 Zn18 O99", "side_Å": 13.11, "film's_density_g/cm³": 6.1}, "charge": "−1", "hydrogen_is": "H on metal", "atoms_within_4_Å_of_the_defect_or_described_below,_by_their_numbers_in_this_cell,_xyz_in_Å": "H 171: 0.00 0.00 0.00; Ga 41: -1.52 0.65 0.33; Ga 46: 0.50 -1.60 0.35; O 143: 0.69 -0.94 2.19; O 169: -2.13 -0.10 -1.31; O 160: -0.30 1.52 2.07; O 156: 0.20 -2.25 -1.41; O 93: 2.33 -1.58 -0.04; Ga 42: 1.40 0.80 2.32; O 141: -2.37 -0.23 1.70; O 145: -1.70 2.38 -0.13; Ga 48: -1.38 0.98 -2.62; O 121: 0.11 2.04 -2.50; Zn 60: 3.21 0.12 -0.58; O 139: 2.86 1.17 1.24; O 113: -0.36 -3.11 1.18; Zn 65: -1.24 0.03 3.18; O 74: 2.83 1.75 -1.45; Ga 53: -0.82 -2.16 -2.88; In 6: -0.19 3.58 -1.11; O 123: 1.02 3.61 0.59; Zn 70: 2.13 -2.91 -1.61; Zn 62: 2.72 2.90 0.07", "about_this_form": ["This form came from a search for H on metal, which usually isn't the lowest at this charge: in r²SCAN a hydroxyl beside a metal–metal bond is often lower."], "nuclei": [{"nucleus": "²H of atom 171", "is": "an H on metal", "neighbours_(and_how_many_O_each_metal_has)": "Ga at 1.69 Å (4 O), Ga at 1.71 Å (4 O); nearest O at 2.48 and 2.50 Å", "C_Q_MHz": {"r²SCAN": 0.072, "LAK": 0.075, "HSE06": 0.075}, "η": {"r²SCAN": 0.3, "LAK": 0.29, "HSE06": 0.32}}, {"nucleus": "¹⁷O of atom 169", "is": "the most changed O within 4 Å", "neighbours_(and_how_many_O_each_metal_has)": "Ga at 1.86 Å (4 O), Ga at 1.90 Å (4 O), In at 2.26 Å (6 O)", "from_the_defect_Å": 2.5, "in_the_perfect_film": "Ga at 1.86 Å (4 O), Ga at 1.95 Å (5 O), Ga at 1.97 Å (4 O)", "moved_from_there_Å": 1.61, "in_the_perfect_film_in_r²SCAN": {"C_Q_MHz": 5.86, "η": 0.72}, "C_Q_MHz": {"r²SCAN": 4.66, "LAK": 4.4, "HSE06": 4.82}, "η": {"r²SCAN": 0.3, "LAK": 0.32, "HSE06": 0.29}}, {"nucleus": "⁷¹Ga of atom 41", "is": "the nearest metal to an H on metal", "neighbours": "O at 1.81, 1.84, 1.90 and 2.30 Å; H at 1.69 Å; nearest metal Zn at 2.93 Å", "from_the_defect_Å": 1.69, "in_the_perfect_film": "O at 1.80, 1.82, 1.86 and 1.95 Å; nearest metal Ga at 2.89 Å", "moved_from_there_Å": 0.49, "in_the_perfect_film_in_r²SCAN": {"C_Q_MHz": -24.0, "η": 0.84}, "C_Q_MHz": {"r²SCAN": -18.3, "LAK": -18.4, "HSE06": -19.2}, "η": {"r²SCAN": 0.94, "LAK": 0.93, "HSE06": 0.92}}], "other_atoms_within_4_Å": {"columns": "the atom (and its neighbours), its distance from the defect in Å, C_Q in MHz in the perfect film in r²SCAN, the same here in r²SCAN, LAK and HSE06, and η here in r²SCAN", "rows": ["Ga 46 (4 O and 1 H, was 5 O) 1.71 -8.6 12.1 12.0 12.6 0.63", "O 143 (InGa2Zn) 2.48 4.30 4.42 4.14 4.58 0.76", "O 160 (Ga3Zn, was Ga2Zn) 2.59 -4.18 -3.80 -3.65 -3.91 0.78", "O 156 (Ga2Zn) 2.66 3.70 -4.73 -4.44 -4.96 0.99", "O 93 (GaZn3) 2.82 2.80 2.25 2.10 -2.34 0.94", "Ga 42 (4 O) 2.83 19.2 17.2 17.0 17.8 0.46", "O 141 (InGaZn) 2.93 4.63 5.10 4.70 5.34 0.32", "O 145 (In2Ga) 2.93 5.60 5.46 5.15 5.65 0.40", "Ga 48 (4 O) 3.12 -20.9 17.7 17.7 18.3 0.94", "O 121 (InGa2) 3.23 5.52 5.29 4.86 5.55 0.76", "Zn 60 (4 O) 3.26 -32.2 -28.0 -28.2 -29.5 0.88", "O 139 (Ga2Zn2) 3.32 -3.18 -3.18 -3.06 -3.30 0.63", "O 113 (InGa2Zn) 3.34 2.96 2.88 2.68 3.03 0.89", "Zn 65 (5 O) 3.41 -36.3 -39.4 -39.5 -41.8 0.37", "O 74 (GaZn2) 3.63 4.74 5.55 5.13 5.72 0.52", "Ga 53 (4 O) 3.69 -13.2 -16.8 -16.9 -17.6 0.46", "In 6 (5 O) 3.75 131 -159 -157 -169 0.94", "O 123 (InGaZn) 3.80 5.23 5.31 5.04 5.44 0.52", "Zn 70 (5 O) 3.95 21.5 20.8 21.1 20.9 0.56", "Zn 62 (4 O) 3.98 30.3 26.3 26.7 26.7 0.27"]}, "run_times": ["r²SCAN ground state, with core levels and field gradients, in VASP, 2 runs (171 to 172 atoms): 523 to 644 s each on 16 vCPUs (Intel Xeon).", "LAK ground state, with core levels and field gradients, in VASP (172 atoms): 659 s on 16 vCPUs (Intel Xeon).", "HSE06 ground state, with core levels and field gradients, in VASP (172 atoms): 2,723 s on 16 vCPUs (Intel Xeon)."]}